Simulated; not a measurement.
{"series": "A molecule breaks one of a surface atom's bonds (the etchant: HBr; the proton's relay: none; the atom's end groups: Br; the atom's bonds to the solid: 3; the kind of bond: one to the solid)", "what_changes": "the surface and its site, and where an atom has unlike bonds the one that breaks", "about": "These values are gathered from the members' own records, and the series may have further members that aren't given here. A pair of members is compared in the methods that have both. The methods disagree on it if two put it in opposite orders, each by more than any stated margin, and it's otherwise too close to tell if one is within that margin. Signs are counted likewise. A percentage is null where the mean size is within the margin. Agreement between methods doesn't show that they're right.", "quantities": [{"quantity": "the barrier from the lowest earlier minimum on the surface to the saddle, in eV", "methods_and_checks": ["Plane-wave PAW DFT on slabs in the DFT code, with no zero-point terms. A learned potential proposed the structures, r²SCAN+rVV10 converged them, and any other method is a single point on those. Where 17 saddles from the same search were set against experiments, mostly for small molecules on silicon and metals, r²SCAN+rVV10's energy from the gas was off by 0.38 eV on average (70% of their mean size), and too low in 16. Against seven measured activation energies of eliminations from silanes, halodisilanes and germanes in the gas, r²SCAN+rVV10 with zero-point terms was off by 0.18 eV on average (8%), and missed our mark on the changes between like reactions (0.28 eV off, or about 100% of their mean size). On those molecules ωB97M-V (7%) and CCSD(T) (5%) met our marks. The highest step of one atom's removal didn't predict the measured activation energies of eight whole etches of Si and SiO₂, and missed our mark. Three of those, all by halogens or their atoms, had a stage for which no path to a stable product was found, and the other five were off by 0.8 eV on average (about 80%). RPBE has no dispersion term, so can put a state that dispersion binds, as it does a large adsorbed molecule, far too high. The methods' agreement is therefore also counted without it."], "members": [{"member": "Si(100)-(2×1), with one Br on each dimer atom; site 1; (*Si)₂(*SiBr)SiBr; bond to *Si (a back bond)", "note": "Its own record lists a doubt. The path's start lies 0.94 eV above the adsorbed complex. No path up to it was converged, so a higher saddle may lie there. Its highest saddle adds the acid across the bond the other way round, and the H and the halogen then change places. ", "r²SCAN+rVV10": 1.75, "HSE06-D3(BJ)": 1.72, "rev-vdW-DF2": 1.64, "RPBE": 2.35, "ωB97M-V": 1.93}, {"member": "Si(100)-(2×1), with one Br on each dimer atom; site 1; (*Si)₂(*SiBr)SiBr; bond to *SiBr (a dimer bond)", "r²SCAN+rVV10": 1.98, "HSE06-D3(BJ)": 2.04, "rev-vdW-DF2": 1.88, "RPBE": 2.68, "ωB97M-V": 2.18}, {"member": "Si(111), with one Br on each top Si atom; site 1; (*Si)₃SiBr; bond to *Si (a back bond)", "note": "Its own record lists a doubt.", "r²SCAN+rVV10": 4.02, "HSE06-D3(BJ)": 3.91, "rev-vdW-DF2": 3.8, "RPBE": 4.6}], "agreement": {"margin": 0.03, "all methods but RPBE": {"on_each_member's_sign": {"agree": 3, "disagree": 0}, "on_each_pair's_order": {"agree": 3, "disagree": 0}}, "all methods": {"on_each_member's_sign": {"agree": 3, "disagree": 0}, "on_each_pair's_order": {"agree": 3, "disagree": 0}}, "HSE06-D3(BJ) against r²SCAN+rVV10": {"on_each_member's_sign": {"agree": 3, "disagree": 0}, "on_each_pair's_order": {"agree": 3, "disagree": 0}, "mean_difference": -0.0267, "mean_absolute_difference_as_percent_of_the_mean_size": 2.6, "mean_absolute_difference_in_changes_between_members_as_percent_of_their_mean_size": 7.5}, "rev-vdW-DF2 against r²SCAN+rVV10": {"on_each_member's_sign": {"agree": 3, "disagree": 0}, "on_each_pair's_order": {"agree": 3, "disagree": 0}, "mean_difference": -0.143, "mean_absolute_difference_as_percent_of_the_mean_size": 5.5, "mean_absolute_difference_in_changes_between_members_as_percent_of_their_mean_size": 5.3}, "ωB97M-V against r²SCAN+rVV10": {"on_each_member's_sign": {"agree": 2, "disagree": 0}, "on_each_pair's_order": {"agree": 1, "disagree": 0}, "mean_difference": 0.19, "mean_absolute_difference_as_percent_of_the_mean_size": 10.2, "mean_absolute_difference_in_changes_between_members_as_percent_of_their_mean_size": 8.7}, "RPBE against r²SCAN+rVV10": {"on_each_member's_sign": {"agree": 3, "disagree": 0}, "on_each_pair's_order": {"agree": 3, "disagree": 0}, "mean_difference": 0.627, "mean_absolute_difference_as_percent_of_the_mean_size": 24.3, "mean_absolute_difference_in_changes_between_members_as_percent_of_their_mean_size": 5.3}}}, {"quantity": "the largest rise on the whole way from the reactants to the products, any desorption included, in eV", "methods_and_checks": ["Plane-wave PAW DFT on slabs in the DFT code, with no zero-point terms. A learned potential proposed the structures, r²SCAN+rVV10 converged them, and any other method is a single point on those. Where 17 saddles from the same search were set against experiments, mostly for small molecules on silicon and metals, r²SCAN+rVV10's energy from the gas was off by 0.38 eV on average (70% of their mean size), and too low in 16. Against seven measured activation energies of eliminations from silanes, halodisilanes and germanes in the gas, r²SCAN+rVV10 with zero-point terms was off by 0.18 eV on average (8%), and missed our mark on the changes between like reactions (0.28 eV off, or about 100% of their mean size). On those molecules ωB97M-V (7%) and CCSD(T) (5%) met our marks. The highest step of one atom's removal didn't predict the measured activation energies of eight whole etches of Si and SiO₂, and missed our mark. Three of those, all by halogens or their atoms, had a stage for which no path to a stable product was found, and the other five were off by 0.8 eV on average (about 80%). RPBE has no dispersion term, so can put a state that dispersion binds, as it does a large adsorbed molecule, far too high. The methods' agreement is therefore also counted without it."], "members": [{"member": "Si(100)-(2×1), with one Br on each dimer atom; site 1; (*Si)₂(*SiBr)SiBr; bond to *Si (a back bond)", "note": "Its own record lists a doubt. Its highest saddle adds the acid across the bond the other way round, and the H and the halogen then change places. ", "r²SCAN+rVV10": 1.75, "HSE06-D3(BJ)": 1.72, "rev-vdW-DF2": 1.64, "RPBE": 2.43, "ωB97M-V": 1.93}, {"member": "Si(100)-(2×1), with one Br on each dimer atom; site 1; (*Si)₂(*SiBr)SiBr; bond to *SiBr (a dimer bond)", "r²SCAN+rVV10": 1.98, "HSE06-D3(BJ)": 2.04, "rev-vdW-DF2": 1.88, "RPBE": 2.74, "ωB97M-V": 2.18}, {"member": "Si(111), with one Br on each top Si atom; site 1; (*Si)₃SiBr; bond to *Si (a back bond)", "note": "Its own record lists a doubt.", "r²SCAN+rVV10": 4.02, "HSE06-D3(BJ)": 3.91, "rev-vdW-DF2": 3.8, "RPBE": 4.66}], "agreement": {"margin": 0.03, "all methods but RPBE": {"on_each_member's_sign": {"agree": 3, "disagree": 0}, "on_each_pair's_order": {"agree": 3, "disagree": 0}}, "all methods": {"on_each_member's_sign": {"agree": 3, "disagree": 0}, "on_each_pair's_order": {"agree": 3, "disagree": 0}}, "HSE06-D3(BJ) against r²SCAN+rVV10": {"on_each_member's_sign": {"agree": 3, "disagree": 0}, "on_each_pair's_order": {"agree": 3, "disagree": 0}, "mean_difference": -0.0267, "mean_absolute_difference_as_percent_of_the_mean_size": 2.6, "mean_absolute_difference_in_changes_between_members_as_percent_of_their_mean_size": 7.5}, "rev-vdW-DF2 against r²SCAN+rVV10": {"on_each_member's_sign": {"agree": 3, "disagree": 0}, "on_each_pair's_order": {"agree": 3, "disagree": 0}, "mean_difference": -0.143, "mean_absolute_difference_as_percent_of_the_mean_size": 5.5, "mean_absolute_difference_in_changes_between_members_as_percent_of_their_mean_size": 5.3}, "ωB97M-V against r²SCAN+rVV10": {"on_each_member's_sign": {"agree": 2, "disagree": 0}, "on_each_pair's_order": {"agree": 1, "disagree": 0}, "mean_difference": 0.19, "mean_absolute_difference_as_percent_of_the_mean_size": 10.2, "mean_absolute_difference_in_changes_between_members_as_percent_of_their_mean_size": 8.7}, "RPBE against r²SCAN+rVV10": {"on_each_member's_sign": {"agree": 3, "disagree": 0}, "on_each_pair's_order": {"agree": 3, "disagree": 0}, "mean_difference": 0.693, "mean_absolute_difference_as_percent_of_the_mean_size": 26.8, "mean_absolute_difference_in_changes_between_members_as_percent_of_their_mean_size": 5.3}}}, {"quantity": "the saddle's energy from the gas, in eV", "methods_and_checks": ["Plane-wave PAW DFT on slabs in the DFT code, with no zero-point terms. A learned potential proposed the structures, r²SCAN+rVV10 converged them, and any other method is a single point on those. Where 17 saddles from the same search were set against experiments, mostly for small molecules on silicon and metals, r²SCAN+rVV10's energy from the gas was off by 0.38 eV on average (70% of their mean size), and too low in 16. Against seven measured activation energies of eliminations from silanes, halodisilanes and germanes in the gas, r²SCAN+rVV10 with zero-point terms was off by 0.18 eV on average (8%), and missed our mark on the changes between like reactions (0.28 eV off, or about 100% of their mean size). On those molecules ωB97M-V (7%) and CCSD(T) (5%) met our marks. The highest step of one atom's removal didn't predict the measured activation energies of eight whole etches of Si and SiO₂, and missed our mark. Three of those, all by halogens or their atoms, had a stage for which no path to a stable product was found, and the other five were off by 0.8 eV on average (about 80%). RPBE has no dispersion term, so can put a state that dispersion binds, as it does a large adsorbed molecule, far too high. The methods' agreement is therefore also counted without it."], "members": [{"member": "Si(100)-(2×1), with one Br on each dimer atom; site 1; (*Si)₂(*SiBr)SiBr; bond to *Si (a back bond)", "note": "Its own record lists a doubt. Its highest saddle adds the acid across the bond the other way round, and the H and the halogen then change places. ", "r²SCAN+rVV10": 1.54, "HSE06-D3(BJ)": 1.5, "rev-vdW-DF2": 1.47, "RPBE": 2.43, "ωB97M-V": 1.73}, {"member": "Si(100)-(2×1), with one Br on each dimer atom; site 1; (*Si)₂(*SiBr)SiBr; bond to *SiBr (a dimer bond)", "r²SCAN+rVV10": 1.78, "HSE06-D3(BJ)": 1.81, "rev-vdW-DF2": 1.71, "RPBE": 2.74, "ωB97M-V": 1.98}, {"member": "Si(111), with one Br on each top Si atom; site 1; (*Si)₃SiBr; bond to *Si (a back bond)", "note": "Its own record lists a doubt.", "r²SCAN+rVV10": 3.83, "HSE06-D3(BJ)": 3.69, "rev-vdW-DF2": 3.62, "RPBE": 4.66}], "agreement": {"margin": 0.03, "all methods but RPBE": {"on_each_member's_sign": {"agree": 3, "disagree": 0}, "on_each_pair's_order": {"agree": 3, "disagree": 0}}, "all methods": {"on_each_member's_sign": {"agree": 3, "disagree": 0}, "on_each_pair's_order": {"agree": 3, "disagree": 0}}, "HSE06-D3(BJ) against r²SCAN+rVV10": {"on_each_member's_sign": {"agree": 3, "disagree": 0}, "on_each_pair's_order": {"agree": 3, "disagree": 0}, "mean_difference": -0.05, "mean_absolute_difference_as_percent_of_the_mean_size": 2.9, "mean_absolute_difference_in_changes_between_members_as_percent_of_their_mean_size": 7.4}, "rev-vdW-DF2 against r²SCAN+rVV10": {"on_each_member's_sign": {"agree": 3, "disagree": 0}, "on_each_pair's_order": {"agree": 3, "disagree": 0}, "mean_difference": -0.117, "mean_absolute_difference_as_percent_of_the_mean_size": 4.9, "mean_absolute_difference_in_changes_between_members_as_percent_of_their_mean_size": 6.1}, "ωB97M-V against r²SCAN+rVV10": {"on_each_member's_sign": {"agree": 2, "disagree": 0}, "on_each_pair's_order": {"agree": 1, "disagree": 0}, "mean_difference": 0.195, "mean_absolute_difference_as_percent_of_the_mean_size": 11.7, "mean_absolute_difference_in_changes_between_members_as_percent_of_their_mean_size": 4.2}, "RPBE against r²SCAN+rVV10": {"on_each_member's_sign": {"agree": 3, "disagree": 0}, "on_each_pair's_order": {"agree": 3, "disagree": 0}, "mean_difference": 0.893, "mean_absolute_difference_as_percent_of_the_mean_size": 37.5, "mean_absolute_difference_in_changes_between_members_as_percent_of_their_mean_size": 5.7}}}, {"quantity": "the adsorption energy, in eV", "methods_and_checks": ["Plane-wave PAW DFT on slabs in the DFT code, with no zero-point terms. A learned potential proposed the structures, r²SCAN+rVV10 converged them, and any other method is a single point on those. Where 17 saddles from the same search were set against experiments, mostly for small molecules on silicon and metals, r²SCAN+rVV10's energy from the gas was off by 0.38 eV on average (70% of their mean size), and too low in 16. Against seven measured activation energies of eliminations from silanes, halodisilanes and germanes in the gas, r²SCAN+rVV10 with zero-point terms was off by 0.18 eV on average (8%), and missed our mark on the changes between like reactions (0.28 eV off, or about 100% of their mean size). On those molecules ωB97M-V (7%) and CCSD(T) (5%) met our marks. The highest step of one atom's removal didn't predict the measured activation energies of eight whole etches of Si and SiO₂, and missed our mark. Three of those, all by halogens or their atoms, had a stage for which no path to a stable product was found, and the other five were off by 0.8 eV on average (about 80%). RPBE has no dispersion term, so can put a state that dispersion binds, as it does a large adsorbed molecule, far too high. The methods' agreement is therefore also counted without it."], "members": [{"member": "Si(100)-(2×1), with one Br on each dimer atom; site 1; (*Si)₂(*SiBr)SiBr; bond to *Si (a back bond)", "note": "Its own record lists a doubt.", "r²SCAN+rVV10": -0.21, "HSE06-D3(BJ)": -0.22, "rev-vdW-DF2": -0.17, "RPBE": 0.09, "ωB97M-V": -0.2}, {"member": "Si(100)-(2×1), with one Br on each dimer atom; site 1; (*Si)₂(*SiBr)SiBr; bond to *SiBr (a dimer bond)", "r²SCAN+rVV10": -0.2, "HSE06-D3(BJ)": -0.23, "rev-vdW-DF2": -0.17, "RPBE": 0.06, "ωB97M-V": -0.21}, {"member": "Si(111), with one Br on each top Si atom; site 1; (*Si)₃SiBr; bond to *Si (a back bond)", "note": "Its own record lists a doubt.", "r²SCAN+rVV10": -0.19, "HSE06-D3(BJ)": -0.22, "rev-vdW-DF2": -0.17, "RPBE": 0.06}], "agreement": {"margin": 0.03, "all methods but RPBE": {"on_each_member's_sign": {"agree": 3, "disagree": 0}, "on_each_pair's_order": {"agree": 0, "disagree": 0, "too_close_to_tell": 3}}, "all methods": {"on_each_member's_sign": {"agree": 0, "disagree": 3}, "on_each_pair's_order": {"agree": 0, "disagree": 0, "too_close_to_tell": 3}}, "HSE06-D3(BJ) against r²SCAN+rVV10": {"on_each_member's_sign": {"agree": 3, "disagree": 0}, "on_each_pair's_order": {"agree": 0, "disagree": 0, "too_close_to_tell": 3}, "mean_difference": -0.0233, "mean_absolute_difference_as_percent_of_the_mean_size": 11.7, "mean_absolute_difference_in_changes_between_members_as_percent_of_their_mean_size": null}, "rev-vdW-DF2 against r²SCAN+rVV10": {"on_each_member's_sign": {"agree": 3, "disagree": 0}, "on_each_pair's_order": {"agree": 0, "disagree": 0, "too_close_to_tell": 3}, "mean_difference": 0.03, "mean_absolute_difference_as_percent_of_the_mean_size": 15.0, "mean_absolute_difference_in_changes_between_members_as_percent_of_their_mean_size": null}, "ωB97M-V against r²SCAN+rVV10": {"on_each_member's_sign": {"agree": 2, "disagree": 0}, "on_each_pair's_order": {"agree": 0, "disagree": 0, "too_close_to_tell": 1}, "mean_difference": 0.0, "mean_absolute_difference_as_percent_of_the_mean_size": 4.9, "mean_absolute_difference_in_changes_between_members_as_percent_of_their_mean_size": null}, "RPBE against r²SCAN+rVV10": {"on_each_member's_sign": {"agree": 0, "disagree": 3}, "on_each_pair's_order": {"agree": 0, "disagree": 0, "too_close_to_tell": 3}, "mean_difference": 0.27, "mean_absolute_difference_as_percent_of_the_mean_size": 135.0, "mean_absolute_difference_in_changes_between_members_as_percent_of_their_mean_size": null}}}, {"quantity": "the reaction energy, in eV", "methods_and_checks": ["Plane-wave PAW DFT on slabs in the DFT code, with no zero-point terms. A learned potential proposed the structures, r²SCAN+rVV10 converged them, and any other method is a single point on those. Where 17 saddles from the same search were set against experiments, mostly for small molecules on silicon and metals, r²SCAN+rVV10's energy from the gas was off by 0.38 eV on average (70% of their mean size), and too low in 16. Against seven measured activation energies of eliminations from silanes, halodisilanes and germanes in the gas, r²SCAN+rVV10 with zero-point terms was off by 0.18 eV on average (8%), and missed our mark on the changes between like reactions (0.28 eV off, or about 100% of their mean size). On those molecules ωB97M-V (7%) and CCSD(T) (5%) met our marks. The highest step of one atom's removal didn't predict the measured activation energies of eight whole etches of Si and SiO₂, and missed our mark. Three of those, all by halogens or their atoms, had a stage for which no path to a stable product was found, and the other five were off by 0.8 eV on average (about 80%). RPBE has no dispersion term, so can put a state that dispersion binds, as it does a large adsorbed molecule, far too high. The methods' agreement is therefore also counted without it."], "members": [{"member": "Si(100)-(2×1), with one Br on each dimer atom; site 1; (*Si)₂(*SiBr)SiBr; bond to *Si (a back bond)", "note": "Its own record lists a doubt.", "r²SCAN+rVV10": 0.54, "HSE06-D3(BJ)": 0.52, "rev-vdW-DF2": 0.56, "RPBE": 1.52, "ωB97M-V": 0.4}, {"member": "Si(100)-(2×1), with one Br on each dimer atom; site 1; (*Si)₂(*SiBr)SiBr; bond to *SiBr (a dimer bond)", "note": "It's to the lowest product found. The path's own is +0.49 eV in r²SCAN+rVV10. ", "r²SCAN+rVV10": 0.27, "HSE06-D3(BJ)": 0.17, "rev-vdW-DF2": 0.32, "RPBE": 1.4, "ωB97M-V": 0.08}, {"member": "Si(111), with one Br on each top Si atom; site 1; (*Si)₃SiBr; bond to *Si (a back bond)", "note": "Its own record lists a doubt.", "r²SCAN+rVV10": 2.42, "HSE06-D3(BJ)": 2.23, "rev-vdW-DF2": 2.33, "RPBE": 3.32}], "agreement": {"margin": 0.03, "all methods but RPBE": {"on_each_member's_sign": {"agree": 3, "disagree": 0}, "on_each_pair's_order": {"agree": 3, "disagree": 0}}, "all methods": {"on_each_member's_sign": {"agree": 3, "disagree": 0}, "on_each_pair's_order": {"agree": 3, "disagree": 0}}, "HSE06-D3(BJ) against r²SCAN+rVV10": {"on_each_member's_sign": {"agree": 3, "disagree": 0}, "on_each_pair's_order": {"agree": 3, "disagree": 0}, "mean_difference": -0.103, "mean_absolute_difference_as_percent_of_the_mean_size": 9.6, "mean_absolute_difference_in_changes_between_members_as_percent_of_their_mean_size": 7.9}, "rev-vdW-DF2 against r²SCAN+rVV10": {"on_each_member's_sign": {"agree": 3, "disagree": 0}, "on_each_pair's_order": {"agree": 3, "disagree": 0}, "mean_difference": -0.00667, "mean_absolute_difference_as_percent_of_the_mean_size": 5.0, "mean_absolute_difference_in_changes_between_members_as_percent_of_their_mean_size": 6.5}, "ωB97M-V against r²SCAN+rVV10": {"on_each_member's_sign": {"agree": 2, "disagree": 0}, "on_each_pair's_order": {"agree": 1, "disagree": 0}, "mean_difference": -0.165, "mean_absolute_difference_as_percent_of_the_mean_size": 40.7, "mean_absolute_difference_in_changes_between_members_as_percent_of_their_mean_size": 18.5}, "RPBE against r²SCAN+rVV10": {"on_each_member's_sign": {"agree": 3, "disagree": 0}, "on_each_pair's_order": {"agree": 3, "disagree": 0}, "mean_difference": 1.0, "mean_absolute_difference_as_percent_of_the_mean_size": 93.2, "mean_absolute_difference_in_changes_between_members_as_percent_of_their_mean_size": 10.7}}}]}